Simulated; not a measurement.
{"formula": "MnSbSe2Br", "space_group": "Pnma", "property": "band gap and magnetic moments under pressure", "method": {"name": "r²SCAN+rVV10, from cells of slightly less and more volume with the shape and atoms relaxed, at 0 K", "program": "dft", "known_error": "In our tests of r²SCAN on nine mostly stiff crystals without moments, the gap's dE/d ln V was on average 1.0 eV from the measured one and its dE/dP 7 meV per GPa, though a soft crystal's error per GPa can be many times that, and those tests say nothing of a magnet's slopes."}, "notes": ["The slopes leave out spin–orbit coupling, which can change them.", "The remaining notes are on the crystal's structure and ground state.", "Without a U, the gap in r²SCAN+rVV10 of a compound with moments on an open d shell can be several times too narrow.", "r²SCAN+rVV10 can choose the wrong magnetic order, or give one to a crystal that really has none."], "caution": "Some of these results are doubtful; see the notes after them.", "values": {"gap_slope_with_pressure_meV_per_GPa": 9.4, "gap_slope_with_log_volume_eV": -0.34, "least_direct_gap_slope_with_log_volume_eV": 0.37, "log_moment_slope_with_log_volume": 0.11, "hydrostatic_bulk_modulus_GPa": 36.5}, "structure": {"cell": {"a": 9.896, "b": 3.964, "c": 12.817}, "sites": [["Mn", "4c", 0.0032, 0.25, 0.2359], ["Sb", "4c", 0.3124, 0.25, 0.9621], ["Se", "4c", 0.0558, 0.25, 0.6168], ["Se", "4c", 0.2463, 0.25, 0.3219], ["Br", "4c", 0.4338, 0.25, 0.6108]], "relaxed_in": "r²SCAN+rVV10", "starting_structure": "a measured one from the Crystallography Open Database"}, "ground_state": {"method": "r²SCAN+rVV10", "program": "dft", "energy_above_hull_meV_per_atom": 0, "band_gap_eV": 1.49, "band_gap_with_spin_orbit_eV": 1.4, "magnetic_order": "antiferromagnetic"}, "notes_on_the_results": {"notes": ["With 2% less and more volume (steps of 0.02 in ln V), and the shape and atoms relaxed, in the same magnetic order, the pressure changes by +0.79 and −0.67 GPa, which is a bulk modulus of 36.5 GPa. Each 1% of volume changes a by 0.37%, b by 0.16% and c by 0.47%.", "The r²SCAN+rVV10 gap changes by +5 meV when squeezed and by −9 meV when stretched, so dE/d ln V is −0.34 eV and dE/dP is 9.4 meV per GPa. The two sides differ, so that slope is rough.", "The least direct gap changes by −11 meV when squeezed and by +4 meV when stretched, so its dE/d ln V is 0.37 eV and its dE/dP is −10.0 meV per GPa. The two sides differ, so that slope is rough.", "The integral of the spin density's size, which is 0.96 μB per atom, changes by −0.23% when squeezed and by +0.21% when stretched, so d ln m/d ln V is 0.11.", "A slope of under 1 eV in the volume is within the method's error, so even its sign is unsure."]}, "run_times": {"this_property": ["r²SCAN+rVV10 relaxation in a fixed cell, 9 runs (40 atoms, 40 k-points, spin-polarised): from 62 s (3 steps) to 2.5 min (6 steps) on 16 vCPUs (AMD EPYC), summing to 17 min.", "r²SCAN+rVV10 single point with band energies, 3 runs (40 atoms, 40 k-points, bands at 23 k-points, spin-polarised): 63 to 87 s each on 16 vCPUs (AMD EPYC), summing to 3.6 min.", "Together these used 5.6 vCPU-hours."]}}